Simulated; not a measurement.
{"formula": "Pb3O2I2", "space_group": "Pnma", "property": "large polarons", "method": {"name": "r²SCAN+rVV10, by Fröhlich's model and Feynman's solution of it, from the band masses, the Born charges and the vibrations at Γ, with the response to a field in r²SCAN", "program": "dft", "known_error": "In our tests on six simple semiconductors and halides, the electrons' coupling lay within 20% of the value that follows from measurements in five (listed by Devreese, arXiv:cond-mat/0004497) and was half of it in CuCl (whose measured phonon we took from memory), and holes, edges of d or f bands and compounds of Pb, Bi or Po weren't tested."}, "notes": ["Spin–orbit coupling is left out. Where an edge is made of the levels of Pb or I, other than s levels, it can change that carrier's mass severalfold, and the other values change with the mass.", "Masses are in electron masses, at the polar phonons' energy from each band edge, and α is the Fröhlich coupling. The model leaves out short-range forces, which can trap a carrier whatever its α.", "Here k is in the reciprocal vectors of the cell that is given.", "The remaining notes are on the crystal's structure and ground state.", "The gap in r²SCAN+rVV10 is typically 20 to 30% too narrow, by our tests.", "With spin–orbit coupling a gap in r²SCAN+rVV10 is usually too narrow, so it needn't be nearer the real one than the gap without."], "caution": "Some of these results are doubtful; see the notes after them.", "values": {"electron_frohlich_coupling": 2.64, "electron_polaron_binding_meV": 64, "electron_polaron_mass_m_e": 1.2, "hole_frohlich_coupling": 3.31, "hole_polaron_binding_meV": 81, "hole_polaron_mass_m_e": 2.8, "mean_longitudinal_polar_phonon_meV": 24}, "structure": {"cell": {"a": 17.883, "b": 5.954, "c": 7.481}, "sites": [["Pb", "4c", 0.0279, 0.25, 0.1505], ["Pb", "4c", 0.108, 0.25, 0.7095], ["Pb", "4c", 0.3396, 0.25, 0.5253], ["O", "8d", 0.0742, 0.5001, 0.9171], ["I", "4c", 0.2406, 0.25, 0.169], ["I", "4c", 0.4353, 0.25, 0.9078]], "relaxed_in": "r²SCAN+rVV10", "starting_structure": "a measured one from the Crystallography Open Database"}, "ground_state": {"method": "r²SCAN+rVV10", "program": "dft", "energy_above_hull_meV_per_atom": 0, "magnetic_order": "none"}, "notes_on_the_results": {"notes": ["ε∞ is 5.86 and ε₀ is 17.8, and 1/ε∞ − 1/ε₀, as a mean over directions, is 0.114. The longitudinal polar modes that screen most lie between 9 and 53 meV. One mean stands for them only roughly.", "Electrons, at Γ: the conductivity mass is 0.64, and α uses ⟨√m⟩² = 0.80. Summed over the polar modes, α is 2.64, and with a mean phonon of 24 meV the length √(ħ/2mω) is 14.2 Å. The polaron is bound by 64.5 meV, and its mass is 1.2. With the band's anisotropy, the coupling adds to the polaron's mass, to first order, as α = 3.17 would in a round band. By direction and band, the masses run from about 0.39 to 2.5 or more, so one mass stands for them only roughly.", "Holes, at the zone-boundary point k = (0, 0.5, 0): the conductivity mass is 1.3, and α uses ⟨√m⟩² = 1.3, over 2 bands. Summed over the polar modes, α is 3.31, and with a mean phonon of 23 meV the length √(ħ/2mω) is 11.4 Å. The polaron is bound by 80.9 meV, and its mass is 2.8. The bands' mixing, which is left out, would make the polaron heavier. By direction and band, the masses run from about 0.50 to 2.0 or more, so one mass stands for them only roughly.", "Each band within 0.12 eV of an edge is calculated out to 0.4 Å⁻¹ from it, and interpolated smoothly between the calculated directions. The conductivity mass is from the carriers' mean squared speed in those bands, by Boltzmann's weights. Their kT is set to two fifths of the phonons' energy, so that a parabolic band's current would be carried at that energy.", "For the coupling and the range of masses, a band is taken as a parabola in each direction, which understates α and the polaron's mass where it flattens further out. Where it doesn't reach the phonons' energy, the parabola is fitted where it comes nearest to that, and is rough. In the coupling, a split-off band counts by its Boltzmann factor at 300 K, or is left out if it's over 0.04 eV away and flat in some direction. A polaron's mass is the conductivity mass times the factor that Feynman's whole solution gives for the ellipsoid that best fits its band.", "The lowest vibration at Γ, at 12 cm⁻¹, is too near zero to tell whether the crystal would distort.", "The remaining notes are on the crystal's structure and ground state.", "The ground state's band edges weren't searched for again with spin–orbit coupling, so its gap with that may be too wide."]}, "run_times": {"this_property": ["r²SCAN+rVV10 finite-difference Γ-point phonons with their ground state (28 atoms, 24 k-points): 4.6 min on 16 vCPUs (AMD EPYC).", "r²SCAN DFPT permittivity and Born charges with their ground state (28 atoms, 24 k-points, further k-points of its own for the field's response): 66 s on 16 vCPUs (Intel Xeon).", "r²SCAN+rVV10 single point with band energies, 3 runs (28 atoms, 12 k-points): from 17 s (bands at 6 k-points) to 67 s (bands at 56 k-points) on 16 vCPUs (Intel Xeon), summing to 2.3 min.", "r²SCAN+rVV10 single point with band energies (28 atoms, 12 k-points, bands at 1 k-point): 34 s on 4 vCPUs (Intel Xeon).", "Together these used 2.2 vCPU-hours."]}}